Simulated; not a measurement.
{"formula": "Hf2Ni2InSb", "space_group": "I-42d", "property": "effective masses", "method": {"name": "r²SCAN without spin–orbit coupling or phonons, as the bare bands' conductivity masses, averaged over each edge's carriers at 300 K", "program": "The DFT code and BoltzTraP2 26.3.1", "known_error": "We have no test on the edges of a gap that may lie between d levels, whose masses depend strongly on the functional."}, "notes": ["A carrier's mass is the harmonic mean over directions.", "The distance to the next band is the least at one k-point, among the states within 0.1 eV of the edge.", "Spin–orbit coupling on its heavy atoms can change the masses markedly.", "Spin–orbit coupling splits a degenerate valence top, and can make the holes' density-of-states mass lighter.", "The remaining notes are on the crystal's structure and ground state.", "In an intermetallic compound, boride, carbide or silicide of a transition metal, the gap in r²SCAN can be too wide as well as too narrow."], "values": {"electron_mass_mₑ": 0.56, "electron_masses_by_direction_mₑ": {"in the ab plane": 0.54, "along c": 0.61}, "electron_density_of_states_mass_mₑ": 1.2, "effective_density_of_conduction_states_at_300_K_per_cm3": 3.4e+19, "conduction_bottom_at": "Γ", "distance_to_the_next_conduction_band_eV": 0.0, "hole_mass_mₑ": 0.82, "hole_masses_by_direction_mₑ": {"in the ab plane": 0.81, "along c": 0.84}, "hole_density_of_states_mass_mₑ": 3.0, "effective_density_of_valence_states_at_300_K_per_cm3": 1.3e+20, "valence_top_at": "Γ", "distance_to_the_next_valence_band_eV": 0.0}, "structure": {"cell": {"a": 6.07, "c": 12.166}, "sites": [["Hf", "8c", 0, 0, 0.2454], ["Ni", "8d", 0.2603, 0.25, 0.125], ["In", "4a", 0, 0, 0], ["Sb", "4b", 0, 0, 0.5]], "relaxed_in": "r²SCAN", "starting_structure": "a calculated one from the Open Quantum Materials Database"}, "ground_state": {"method": "r²SCAN", "program": "dft", "energy_above_hull_meV_per_atom": 0, "magnetic_order": "none"}, "notes_on_the_results": {"notes": ["Two bands meet at the valence top."]}, "run_times": {"this_property": ["r²SCAN single point with band energies, 2 runs (12 atoms, 5×5×5 k-mesh): 22 s (bands at 1 k-point) and 37 s (bands at 30 k-points) on 4 vCPUs (AMD EPYC).", "r²SCAN single point with band energies, 5 runs (12 atoms, 5×5×5 k-mesh): from 30 s (bands at 162 k-points) to 45 s (bands at 320 k-points) on 16 vCPUs (AMD EPYC), summing to 3.1 min.", "BoltzTraP2, band interpolation and Boltzmann transport (12 atoms, 9 bands, 659 irreducible k-points): 24 s on 4 vCPUs (AMD EPYC).", "Together these used 56 vCPU-minutes."]}}